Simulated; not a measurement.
{"formula": "Eu2(SO4)3", "space_group": "R-3c", "property": "Mössbauer parameters", "of": {"nucleus": "151Eu"}, "method": {"name": "r²SCAN", "program": "dft", "known_error": "In our tests its isomer shifts missed 26 measured ones by 1.3 mm/s on average, of a range of 14."}, "notes": ["The parameters are for atoms at rest. Velocities are for the γ ray of 21.54 keV. The coupling is eQVzz, for the ground level's tabulated quadrupole moment Q of +903 mb (Stone, IAEA, INDC(NDS)-0833, 2021).", "The isomer shift is against EuF₃, from the density at the nucleus by a straight line that is fitted to the measured shifts of 26 sites. It spreads the shifts of Eu(II) about half as widely again as they are measured. For Eu(III) it has held only in oxides and a fluoride. Beside Cl and Br, r²SCAN left that ion partly divalent, and its shift 4 mm/s too low. We haven't compared this nucleus's calculated couplings with measured ones.", "Spin–orbit coupling is left out, which can move the gradients at and beside Eu. In our tests it moved some heavy elements' by next to nothing, and Bi's in Bi₂Se₃ by over half.", "The gradients are those of the magnetic state, whose order, uneven filling of the orbitals or slight distortion can give a site a gradient or an asymmetry that the structure's symmetry forbids.", "The line was fitted to shifts from −13.6 to +0.8 mm/s, so one outside that range may be further off.", "The remaining notes are on the crystal's structure and ground state.", "r²SCAN puts Eu's filled 4f levels too high, which narrows the gap of a compound of divalent Eu or closes it, and its volume can be 5% too small. It also binds trivalent Eu too weakly, by about 0.6 eV for each Eu atom beyond its usual error, in our test against measurement.", "Beside the open 4f shell of trivalent Ce, Eu or Yb, the gap in r²SCAN usually opens at the 4f levels, and was 4 to 8 times too narrow in our tests on five oxides.", "r²SCAN can choose the wrong magnetic order, or give one to a crystal that really has none."], "caution": "The crystal's structure or ground state is in some doubt; see the notes after the results.", "structure": {"cell": {"a": 9.397, "c": 24.128}, "sites": [["Eu", "12c", 0, 0, 0.1431], ["S", "18e", 0.2838, 0, 0.25], ["O", "36f", 0.0293, 0.2087, 0.201], ["O", "36f", 0.0318, 0.2196, 0.9077]], "relaxed_in": "r²SCAN", "starting_structure": "a guess, made by putting other elements into another crystal's structure, and relaxing or resizing it with learned potentials"}, "values": {"sites": {"Eu": {"isomer_shift_mm_per_s": 1.0, "quadrupole_coupling_mm_per_s": null}}}, "ground_state": {"method": "r²SCAN", "program": "dft", "energy_above_hull_meV_per_atom": 24, "magnetic_order": "ferromagnetic"}, "notes_on_the_results": {"notes": ["At Eu the calculation gives a quadrupole coupling eQVzz of +0.58 mm/s, from Vzz = +0.46 along c and η = 0, with Vzz in 10²¹ V/m².", "No quadrupole coupling is given as a value, since the f shell isn't half full, and this calculation can't be relied on for which of its orbitals are filled.", "No hyperfine field is given, since in our tests at Eu and Gd its contact part was 3 to 8 times the whole measured field.", "The remaining notes are on the crystal's structure and ground state.", "The crystal lies 24 meV per atom above another structure of this formula, one built by analogy with a form of Sm₂S₃O₁₂, in space group C2/c.", "Its Eu has a moment of about 6 μB, which marks it as trivalent, or nearly so. The real trivalent ion has no moment in its ground state, since its orbital moment, which is left out here, cancels its spin. r²SCAN also puts its one empty majority-spin 4f level at or just above the Fermi level, which closes any real gap or makes it far too narrow."]}, "run_times": {"this_property": ["r²SCAN single point with electric field gradients (34 atoms, 4×4×4 k-mesh, spin-polarised): 2.1 min on 16 vCPUs (Intel Xeon)."]}}